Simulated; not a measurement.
{"formula": "C15H12Br2O3", "space_group": "P-1", "property": "orbital make-up of the electronic states", "method": {"name": "r²SCAN+rVV10, with Löwdin's projections of the states", "program": "our DFT code", "known_error": "In our tests on 61 crystals, our DFT code and VASP agreed within 0.05 eV on a centre and 1 point on a share nine times in ten, but another choice of orbitals often changes a share by 10 to 60% of itself, and typically moves a centre by 0.1 eV, or by 0.3 for an early metal's d and 0.7 for a metal's p."}, "notes": ["Our DFT code projects the states on free atoms' orbitals, made orthogonal by Löwdin's method, and our own script averages over energy, so counts and shares are approximate.", "A shell's centre is the mean energy of the middle 80% of its filled states, over all its element's atoms, and its marks are the means around their 10% and 90% points. Its count includes its share of the bonds, so a formally empty shell has one too.", "What a shell has below the lowest energy that is counted, as in the 2s bands of N, O and F, is left out, so its count can be short.", "Energies are from the valence-band top, and states are counted down to −12 eV. A shell may have gaps between its marks, so its centre is a mean and needn't be a level. Weight in a distant band can pull a mark far out, and the centre too.", "The shares of the highest filled and the lowest empty state are means over any states that are degenerate with them. Those within 0.3 eV can differ, since a flatter band nearby can outweigh that state.", "The rest of the states lies in shells that aren't named, such as most elements' outer s, or in no orbital, as between the atoms.", "These states are calculated without spin–orbit coupling, which would split Br 4p.", "The remaining notes are on the crystal's structure and ground state.", "In a crystal of molecules, the gap in r²SCAN+rVV10 was typically 35 to 45% narrower than by G₀W₀ in our tests."], "structure": {"cell": {"a": 7.003, "b": 9.941, "c": 10.578, "alpha": 84.81, "beta": 82.04, "gamma": 70.24}, "sites": [["C", "2i", 0.0706, 0.3641, 0.3375], ["C", "2i", 0.0834, 0.2365, 0.4044], ["C", "2i", 0.182, 0.1285, 0.7892], ["C", "2i", 0.1823, 0.4493, 0.3656], ["C", "2i", 0.1915, 0.0983, 0.9191], ["C", "2i", 0.2065, 0.1901, 0.5041], ["C", "2i", 0.2163, 0.0271, 0.1792], ["C", "2i", 0.2335, 0.0454, 0.5646], ["C", "2i", 0.2588, 0.0198, 0.7021], ["C", "2i", 0.2842, 0.958, 0.965], ["C", "2i", 0.2984, 0.6477, 0.311], ["C", "2i", 0.3006, 0.4041, 0.4672], ["C", "2i", 0.3113, 0.2768, 0.536], ["C", "2i", 0.3497, 0.8787, 0.7479], ["C", "2i", 0.3644, 0.8495, 0.8765], ["H", "2i", -0.0048, 0.1721, 0.3831], ["H", "2i", 0.0518, 0.0737, 0.1757], ["H", "2i", 0.1085, 0.238, 0.7565], ["H", "2i", 0.1279, 0.1842, 0.9846], ["H", "2i", 0.2478, 0.9743, 0.2724], ["H", "2i", 0.2573, 0.696, 0.4041], ["H", "2i", 0.2861, 0.111, 0.161], ["H", "2i", 0.2763, 0.7305, 0.2348], ["H", "2i", 0.3825, 0.47, 0.4933], ["H", "2i", 0.4091, 0.7938, 0.6811], ["H", "2i", 0.4083, 0.2421, 0.6122], ["H", "2i", 0.4577, 0.5777, 0.3008], ["O", "2i", 0.1671, 0.5694, 0.2932], ["O", "2i", 0.2347, 0.9477, 0.5005], ["O", "2i", 0.3041, 0.9187, 0.0881], ["Br", "2i", 0.1006, 0.5731, 0.7951], ["Br", "2i", 0.5013, 0.6608, 0.9373]], "relaxed_in": "r²SCAN+rVV10", "starting_structure": "a measured one from the Crystallography Open Database"}, "values": {"filled_shells": {"C 2p": {"electrons_per_atom": 2.7, "centre_eV": -5.03, "lower_mark_eV": -9.3, "upper_mark_eV": -1.1}, "H 1s": {"electrons_per_atom": 0.7, "centre_eV": -5.56, "lower_mark_eV": -9.6, "upper_mark_eV": -2.9}, "O 2p": {"electrons_per_atom": 4.3, "centre_eV": -4.1, "lower_mark_eV": -7.8, "upper_mark_eV": -0.5}, "Br 4p": {"electrons_per_atom": 5.0, "centre_eV": -2.41, "lower_mark_eV": -5.5, "upper_mark_eV": -0.9}}, "shares_within_0.3_eV_of_the_valence_band_top_percent": {"C 2p": 56, "O 2p": 28, "Br 4p": 12, "H 1s": 2, "the rest": 1}, "shares_within_0.3_eV_of_the_conduction_band_bottom_percent": {"C 2p": 72, "O 2p": 23, "H 1s": 1, "the rest": 4}, "shares_of_the_highest_filled_state_percent": {"C 2p": 57, "O 2p": 25, "Br 4p": 14, "H 1s": 2, "the rest": 1}, "shares_of_the_lowest_empty_state_percent": {"C 2p": 70, "O 2p": 25, "H 1s": 1, "the rest": 4}}, "ground_state": {"method": "r²SCAN+rVV10", "program": "our DFT code", "energy_above_hull_meV_per_atom": 256, "magnetic_order": "none"}, "run_times": {"this_property": ["Our DFT code, r²SCAN+rVV10 single point with density of states (64 atoms, 36 k-points, 324-point k-mesh for the density of states): 2.1 min on 16 vCPUs (AMD EPYC)."]}}